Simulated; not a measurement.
{"formula": "AgGaO2", "space_group": "Pna2_1", "property": "band gap's change with temperature", "method": {"name": "the non-adiabatic theory of Allen, Heine and Cardona, with r²SCAN's electrons and harmonic phonons from displaced atoms in a supercell", "program": "VASP 6.6.1, with our DFT code for the Born charges and the electronic permittivity; UPET 0.3.1 for the learned potentials; phonopy 4.13.0 to test the phonons; and our own scripts for the force constants, the longest polar waves and Fröhlich's estimate", "known_error": "In our tests on tetrahedral group IV, III–V and II–VI semiconductors, 12 slopes near 300 K were typically 12% off measurement, mostly too gentle, and 15 zero-point shifts 40% off (most against the values in Miglio et al., arXiv:2011.12765), mostly too large in size, but other crystals may err far more: in LiH the method missed nearly all of the gap's measured fall from 0 to 300 K."}, "notes": ["Each shift, and each change of the cell, is from the static crystal, whose atoms are at rest. A band edge's shift is positive upward in energy. The edges' wave vectors are the ground state's, and a real or warm crystal may order its valleys otherwise. Excitons, spin–orbit coupling and the phonons' anharmonicity are left out.", "The phonons were calculated in one supercell, of 64 atoms and with one wave vector for its electrons, and interpolated to a mesh of 16×12×14, with a correction for longer polar waves.", "A broadening of the levels by 20 meV leaves the polar phonons' part of the slope unsure by about 20%, and usually too steep.", "The interpolation has the atoms' dipoles but not their quadrupoles, which overstates the piezoelectric coupling to sound, and can steepen the gap's fall by a few hundredths of a meV/K.", "The real gap of some compounds of Ag widens with warming. If this is such a crystal, even the slope's sign may be wrong. After our tests, and with our DFT code, this method gave PbTe +0.03 meV/K in all and −0.08 at a fixed lattice, against a measured +0.3 to +0.5 (quoted in arXiv:1809.02643).", "Fröhlich's binding, αħω, is what the field of the polar phonons alone would give a carrier at its band edge, and is only for comparison. Its mass is the square of the mean of √m over directions and over the edge's bands, a polar phonon's energy from the edge.", "A band edge's k is in the reciprocal vectors of the cell that is given.", "The remaining notes are on the crystal's structure and ground state.", "A real form can lie above another if it is made at high pressure or temperature. DFT can also misrank two forms, as r²SCAN puts rutile above anatase, and hcp Co above bcc.", "r²SCAN puts Cu's and Ag's filled d levels too high, so such a compound's gap is typically 0.8 to 1.5 eV too narrow, and can close."], "caution": "Some of these results are doubtful; see the notes after them.", "values": {"slope_at_300_K_meV_per_K": null, "zero_point_shift_meV": null, "shift_at_300_K_meV": null, "change_from_0_to_300_K_meV": null, "band_gap_at_300_K_in_r²SCAN_eV": null, "by_vibrations_at_a_fixed_lattice": {"slope_at_300_K_meV_per_K": -0.9, "zero_point_shift_meV": -335, "shift_at_300_K_meV": -518}, "valence_edge_at_a_fixed_lattice": {"at": "a point near k = (0.35, 0.5, 0.32)", "slope_at_300_K_meV_per_K": 0.9, "zero_point_shift_meV": 282, "shift_at_300_K_meV": 475}, "conduction_edge_at_a_fixed_lattice": {"at": "Γ", "slope_at_300_K_meV_per_K": 0.0, "zero_point_shift_meV": -53, "shift_at_300_K_meV": -43}, "frohlich_coupling": {"hole": 5.6, "electron": 0.97}, "frohlich_binding_meV": {"hole": 262, "electron": 47}, "frohlich_mass_m_e": {"hole": 7.6, "electron": 0.24}, "mean_electronic_permittivity": 4.8, "mean_static_permittivity": 10.2, "mean_polar_phonon_meV": 48, "mean_phonon_meV": 37, "rms_displacement_along_one_axis_pm": {"O": {"0 K": 6.0, "300 K": 11.7}, "Ga": {"0 K": 4.0, "300 K": 9.7}, "Ag": {"0 K": 5.2, "300 K": 15.2}}}, "structure": {"cell": {"a": 5.531, "b": 7.161, "c": 5.504}, "sites": [["Ag", "4a", 0.0479, 0.1292, 0], ["Ga", "4a", 0.0624, 0.6243, 0.0035], ["O", "4a", 0.0395, 0.5814, 0.3327], ["O", "4a", 0.1173, 0.1669, 0.4267]], "relaxed_in": "r²SCAN", "starting_structure": "a measured one from the Crystallography Open Database"}, "ground_state": {"method": "r²SCAN", "program": "our DFT code", "energy_above_hull_meV_per_atom": 89, "band_gap_eV": 0.72, "magnetic_order": "none"}, "notes_on_the_results": {"notes": ["By 300 K the gap moves by over half of itself, which is too much for a theory of second order.", "Relaxed again for the vibrations, in the same cell, the atoms move by up to 0.01 Å.", "The thermal expansion is left out, since in the learned potential PET-OMAD, which relaxes the structure in place of DFT, some modes change so steeply with strain that the approximation fails by 300 K, as it does near a soft mode or in a very anharmonic crystal.", "Taken at face value it gives a mean linear coefficient of −9.9 × 10⁻⁶/K.", "Without the expansion there are no totals, and the values at a fixed lattice aren't those of a real crystal.", "Halving that mesh moves the shifts at 0 and 300 K by 13 and 3 meV, and the slope by 0.05 meV/K.", "Another valley lies close to the valence edge, and may shift differently.", "A hole couples so strongly that it may well trap itself, which this theory leaves out.", "In VASP's runs for the vibrations, the gap between the wave vectors of the ground state's edges is 0.65 eV before any shift.", "The remaining notes are on the crystal's structure and ground state.", "The crystal lies 89 meV per atom above another structure of this formula, one from the Materials Project in space group P6_3/mmc."]}, "run_times": {"this_property": ["Our DFT code, r²SCAN single point (16 atoms, 96 k-points): 22 s on 4 vCPUs (AMD EPYC).", "Our DFT code, r²SCAN DFPT permittivity and Born charges with their ground state (16 atoms, 96 k-points, 567-point k-mesh for the density and further k-points of its own for the field's response): 4.5 min on 16 vCPUs (AMD EPYC).", "The learned potential PET-OMAD, relaxation, and quasi-harmonic phonons in supercells (16-atom unit cell): 2.7 min on 4 vCPUs (AMD EPYC).", "Our DFT code, r²SCAN single point with band energies, 3 runs (16 atoms, 96 k-points): from 18 s (bands at 1 k-point) to 26 s (bands at 26 k-points) on 4 vCPUs (AMD EPYC), summing to 69 s."]}}